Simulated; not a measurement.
{"formula": "Sr2MgAl3Ge4", "space_group": "P-4m2", "property": "orbital make-up of the electronic states", "method": {"name": "r²SCAN, with Löwdin's projections of the states", "program": "our DFT code", "known_error": "In our tests on 61 crystals, our DFT code and VASP agreed within 0.05 eV on a centre and 1 point on a share nine times in ten, but another choice of orbitals often changes a share by 10 to 60% of itself, and typically moves a centre by 0.1 eV, or by 0.3 for an early metal's d and 0.7 for a metal's p."}, "notes": ["Our DFT code projects the states on free atoms' orbitals, made orthogonal by Löwdin's method, and our own script averages over energy, so counts and shares are approximate.", "A shell's centre is the mean energy of the middle 80% of its filled states, over all its element's atoms, and its marks are the means around their 10% and 90% points. Its count includes its share of the bonds, so a formally empty shell has one too.", "Energies are from the Fermi level, and states are counted down to −17 eV. A shell may have gaps between its marks, so its centre is a mean and needn't be a level. Weight in a distant band can pull a mark far out, and the centre too.", "Densities of states are of both spins, and are converged to about 5%, except beside narrow peaks and in dips. Those at the Fermi level are averaged over about 0.1 eV, so beside a steep edge they take in its tail.", "The rest of the states lies in shells that aren't named, such as most elements' outer s, or in no orbital, as between the atoms. Most metals' empty p shells aren't projected on, so their neighbours' counts and shares take in part of that weight.", "The empty d shell of Sr is projected on for the shares, and not for the counts.", "The d shell of Sr is wide enough to take in part of the neighbours' states, so its weight at the Fermi level can be too high."], "structure": {"cell": {"a": 4.676, "c": 10.164}, "sites": [["Sr", "2g", 0, 0.5, 0.2654], ["Mg", "1a", 0, 0, 0], ["Al", "1b", 0.5, 0.5, 0], ["Al", "2g", 0, 0.5, 0.6142], ["Ge", "1c", 0.5, 0.5, 0.5], ["Ge", "1d", 0, 0, 0.5], ["Ge", "2g", 0, 0.5, 0.8651]], "relaxed_in": "r²SCAN", "starting_structure": "a calculated one from the Alexandria database"}, "values": {"filled_shells": {"Al 3p": {"electrons_per_atom": 2.1, "centre_eV": -4.58, "lower_mark_eV": -9.8, "upper_mark_eV": -1.3}, "Ge 4s": {"electrons_per_atom": 1.4, "centre_eV": -8.84, "lower_mark_eV": -10.8, "upper_mark_eV": -3.3}, "Ge 4p": {"electrons_per_atom": 3.4, "centre_eV": -3.22, "lower_mark_eV": -6.3, "upper_mark_eV": -1.2}}, "states_at_the_fermi_level_per_eV_per_atom": 0.27, "mean_states_per_eV_per_atom_in_ranges_from_the_fermi_level": {"−1.5 to 0 eV": 0.25, "−0.3 to 0 eV": 0.27, "0 to 0.3 eV": 0.29, "0 to 1.5 eV": 0.44}, "shares_at_the_fermi_level_percent": {"Ge 4p": 27, "Al 3p": 26, "Sr 4d": 14, "Ge 4s": 9, "the rest": 24}, "states_at_the_fermi_level_per_eV_per_atom_of_its_element": {"Sr 4d": 0.19, "Al 3p": 0.23, "Ge 4s": 0.061, "Ge 4p": 0.19}}, "ground_state": {"method": "r²SCAN", "program": "our DFT code", "energy_above_hull_meV_per_atom": 105, "magnetic_order": "none"}, "notes_on_the_results": {"notes": ["Within 1.5 eV of the Fermi level the density of states, per eV and atom and averaged over about 0.1 eV, is highest (0.64) at +1.40 eV. Within 1.5 eV of the Fermi level it is lowest (0.13) at −0.55 eV."]}, "run_times": {"this_property": ["Our DFT code, r²SCAN single point with density of states, 2 runs (10 atoms, 256 k-points, 1,372-point k-mesh for the density of states): 25 to 31 s each on 16 vCPUs (AMD EPYC).", "Of these, the runs added for the analysis of the shells (methods run: r²SCAN) used 8.3 vCPU-minutes.", "Of these, the runs added for the analysis of the Fermi level (methods run: r²SCAN) used 6.7 vCPU-minutes.", "A calculation may also rest on runs that weren't added for it."]}}